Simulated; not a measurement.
{"formula": "KMgF3", "space_group": "Pm-3m", "property": "the elastic constants, and the bulk, shear and Young's moduli, in HSE06+D3", "method": {"name": "small strains in HSE06, starting from the crystal as relaxed in HSE06+D3", "program": "dft", "run_in": "HSE06+D3", "as_run": ["The DFT code strained the relaxed crystal in HSE06+D3. Its stresses are corrected for a coarse k-mesh by runs of r²SCAN+rVV10."], "in_general": "The crystal is relaxed in HSE06, with D3 dispersion if its ground state is in HSE06+D3 or has layers, chains or molecules, and strained slightly along each independent direction, in its magnetic order. Each cell's atoms are relaxed on a coarse k-mesh, and r²SCAN's change of stress on a fine one corrects for that, except in magnetic, correlated or nearly gapless insulators. The moduli are Hill's means at 0 K. The DFT code relaxes the crystal and each strained cell's atoms, and gives the stresses. Our own scripts combine them and fit the constants."}, "notes": ["The DFT code strained the relaxed crystal in HSE06+D3. Its stresses are corrected for a coarse k-mesh by runs of r²SCAN+rVV10."], "structure": {"cell": {"a": 3.959}, "sites": [["K", "1a", 0, 0, 0], ["Mg", "1b", 0.5, 0.5, 0.5], ["F", "3c", 0, 0.5, 0.5]], "relaxed_in": "HSE06+D3", "starting_structure": "a measured one from the Crystallography Open Database"}, "values": {"bulk_modulus_in_HSE06+D3_in_GPa": 79, "shear_modulus_in_HSE06+D3_in_GPa": 52, "Young's_modulus_in_HSE06+D3_in_GPa": 129}, "notes_on_the_results": {"notes": ["Elastic constants in GPa (atoms relaxed under strains of about 1%): C₁₁ = 152, C₁₂ = 43.0, C₄₄ = 51.0.", "A polycrystal, by Hill's mean: bulk modulus 79.2 GPa, shear modulus 52.3 GPa, Young's modulus 129 GPa, Poisson's ratio 0.23.", "Held at the hybrid's lattice and not its own, and with its atoms relaxed, r²SCAN+rVV10 gives a bulk modulus of 82.3 GPa and a shear modulus of 54.1 GPa."]}, "run_times": {"this_calculation": ["r²SCAN+rVV10 relaxation in a fixed cell for the elastic constants, 3 runs (5 atoms, 500 k-points, 1 step): 3 to 6 s each on 4 vCPUs (AMD EPYC), summing to 15 s.", "HSE06+D3 relaxation in a fixed cell for the elastic constants, 2 runs (5 atoms, 54 k-points, 1 step): 4 s each on 16 vCPUs (AMD EPYC).", "r²SCAN+rVV10 single point for the elastic constants, 4 runs (5 atoms): from 2 s (54 k-points) to 7 s (500 k-points) on 4 vCPUs, summing to 15 s.", "Together these used 4.1 vCPU-minutes."]}}